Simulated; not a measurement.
{"formula": "BaSi7P10", "space_group": "P1", "property": "quasiparticle band gap", "method": {"name": "G₀W₀ from r²SCAN, without phonons or spin–orbit coupling, but for the values that name the coupling", "program": "dft", "known_error": "In our tests on 44 semiconductors without heavy atoms, none an oxide, G₀W₀ from r²SCAN missed the measured band gap by 0.15 eV on average, and was more often too wide."}, "notes": ["For the gap with spin–orbit coupling, each band edge is moved as the coupling moves it in r²SCAN.", "The DFT code gives the quasiparticle levels, and our own scripts extrapolate them in plane waves and k-points and interpolate them onto a denser mesh of k-points.", "Coordinates of k are in the reciprocal axes of the conventional cell."], "caution": "Some of these results are doubtful; see the notes after them.", "values": {"band_gap_eV": 1.51, "gap_type": "indirect", "valence_top_at": "zone-boundary point k = (0.5, −0.5, 0.5)", "conduction_bottom_at": "zone-boundary point k = (0, 0, 0.5)", "least_direct_gap_eV": 1.62, "least_direct_gap_at": "zone-boundary point k = (0.5, −0.5, 0.5)", "numerical_error_eV": 0.08, "quasiparticle_weight_at_valence_top": 0.75, "quasiparticle_weight_at_conduction_bottom": 0.79, "gap_between_the_same_states_in_r²SCAN_eV": 1.01, "gap_between_the_same_states_with_bare_exchange_eV": 6.3, "band_gap_with_spin_orbit_eV": 1.51, "least_direct_gap_with_spin_orbit_eV": 1.62}, "structure": {"cell": {"a": 6.218, "b": 8.157, "c": 8.203, "alpha": 106.8, "beta": 98.75, "gamma": 105.32}, "sites": [["Ba", "1a", -0.002, 0.0011, 0.0004], ["Si", "1a", 0.0407, 0.825, 0.4482], ["Si", "1a", 0.2354, 0.586, 0.0878], ["Si", "1a", 0.4145, 0.2986, 0.7394], ["Si", "1a", 0.4861, 0.6427, 0.5236], ["Si", "1a", 0.5692, 0.0114, 0.3634], ["Si", "1a", 0.6651, 0.3833, 0.1722], ["Si", "1a", 0.9463, 0.4645, 0.6196], ["P", "1a", 0.1008, 0.3566, 0.8182], ["P", "1a", 0.2087, 0.7265, 0.6459], ["P", "1a", 0.2784, 0.092, 0.4575], ["P", "1a", 0.3527, 0.4327, 0.2535], ["P", "1a", 0.4493, 0.8453, 0.0837], ["P", "1a", 0.5436, 0.1678, 0.9136], ["P", "1a", 0.6659, 0.554, 0.7262], ["P", "1a", 0.7554, 0.9069, 0.5576], ["P", "1a", 0.8352, 0.255, 0.3486], ["P", "1a", 0.9178, 0.6393, 0.1659]], "relaxed_in": "r²SCAN", "starting_structure": "a calculated one from the Open Quantum Materials Database"}, "ground_state": {"method": "r²SCAN", "program": "dft", "energy_above_hull_meV_per_atom": 0, "band_gap_eV": 1.01, "magnetic_order": "none"}, "notes_on_the_results": {"notes": ["Those differ slightly, which adds to the error of any difference between the runs, and can by itself fail a check.", "On 16 k-points, with the screening and the empty bands cut off at 100 eV, G₀W₀'s gap is an unconverged 1.39 eV. Extrapolating the mesh, from 8 and 16 points, changes that by +0.01 eV. Extrapolating the basis, by runs with harder PAW files and cutoffs of up to 260 eV on a coarser mesh, and by a remainder that is fitted to higher cutoffs in small cells, changes it by +0.10 eV. The numerical error is about ±0.08 eV, mostly from carrying the basis's effect from the coarser mesh to the edge states.", "Spin–orbit coupling changes r²SCAN's gap by under 0.02 eV."]}, "run_times": {"this_property": ["G₀W₀@r²SCAN quasiparticle energies with their ground state, 2 runs (18 atoms, 889 bands, 100 eV screening cutoff): 16 s (2 k-points) and 71 s (8 k-points) on 4 vCPUs (AMD EPYC).", "G₀W₀@r²SCAN quasiparticle energies with their ground state (18 atoms, 16 k-points, 889 bands, 100 eV screening cutoff): 52 s on 16 vCPUs (AMD EPYC).", "G₀W₀@r²SCAN quasiparticle energies with their ground state (18 atoms, 2 k-points, 953 bands, 105 eV screening cutoff): 4.4 min on 4 vCPUs (AMD EPYC).", "G₀W₀@r²SCAN quasiparticle energies with their ground state, 2 runs (18 atoms, 2 k-points): 2.5 min (1,835 bands, 165 eV screening cutoff) and 11 min (3,587 bands, 260 eV screening cutoff) on 16 vCPUs (AMD EPYC).", "r²SCAN single point with band energies (18 atoms, 36 k-points, bands at 6 k-points): 22 s on 4 vCPUs (AMD EPYC).", "r²SCAN+SOC single point with band energies (18 atoms, 36 k-points, with a search for the band edges over many further k-points): 22 s on 16 vCPUs (AMD EPYC).", "Together these used 4.4 vCPU-hours."]}}